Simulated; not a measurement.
{"formula": "K2NaMnF6", "space_group": "I4/mmm", "property": "relaxed structure and formation energy", "method": {"name": "r²SCAN+U (U = 1.7 eV on Mn)", "program": "dft", "known_error": "On oxides and halides with a U in our tests, it missed measured formation enthalpies by 0.03 eV per atom and volumes by 1% on average. Its competing phases and elements may have used one too. Put on one zero, their energies agreed within 0.13 meV per atom in nine of ten, but about one magnetic run in fifty ended in another state."}, "notes": ["A learned potential took the relaxation's first steps, and DFT finished it. No distortion of lower symmetry was looked for, except any that an order of spins or orbitals brings, so the crystal may be unstable against one.", "The hull is built from a list of measured and predicted phases of these elements, in the same method. Most of those were relaxed by a learned potential and then loosely by DFT, which in a few left the potential's cell as it was.", "The energies of the metals with a U, and of O₂, F₂ and Cl₂, each have a shift that is fitted to measured formation enthalpies.", "In our tests on fluorides of Cr and Co, the method favoured the metal's higher valence by about 0.2 eV per metal atom, which bears on the energy above the hull.", "A label such as F1 counts that element's sites, in the structure's order.", "The formation energy is relative to bcc K, bcc Na, Mn's fitted energy and F₂'s fitted energy.", "In our tests on five chlorides and bromides, the gap in r²SCAN with a U was up to 1.5 eV too narrow. We have tested no fluoride, whose gap may be several eV too narrow.", "r²SCAN+U can choose the wrong magnetic order, or give one to a crystal that really has none."], "caution": "Some of these results are doubtful; see the notes after them.", "values": {"formation_energy_eV_per_atom": -3.019, "energy_above_hull_meV_per_atom": 0, "band_gap_eV": 1.67, "gap_is_direct": false, "least_direct_gap_eV": 1.73, "density_g_per_cm3": 3.15, "volume_Å3_per_atom": 14.23, "magnetic_order": "ferromagnetic", "kind_of_order_is_decided_in_this_method": false, "net_moment_μB_per_formula_unit": 4.0, "dimensions_of_bonding": 3, "is_polar": false, "nearest_neighbours_Å": {"Mn–F": 1.86, "Na–F": 2.21, "K–F": 2.88}, "neighbours": {"K": "12 F (4 at 2.88 and 8 at 2.96 Å) [KF₁₂ cuboctahedron]", "Na": "6 F at 2.21 Å [NaF₆ octahedron]", "Mn": "6 F (4 at 1.86 and 2 at 2.08 Å) [MnF₆ octahedron, uneven bonds]", "F1": "1 Mn at 2.08 Å, 1 Na at 2.21 Å and 4 K at 2.88 Å", "F2": "1 Mn at 1.86 Å, 1 Na at 2.21 Å and 4 K at 2.96 Å"}, "shortest_distances_of_other_pairs_Å": {"K–Na": 3.59, "K–Mn": 3.59}, "lowest_mixture_of_other_formulas": [{"formula": "K2MnF5", "space_group": "C2/c", "share_of_atoms": 0.8, "formation_energy_eV_per_atom": -2.996, "structure_is_by_analogy": true}, {"formula": "NaF", "space_group": "Fm-3m", "share_of_atoms": 0.2, "formation_energy_eV_per_atom": -2.962, "structure_is_from": "the Materials Project"}], "energy_above_that_mixture_meV_per_atom": -30}, "structure": {"cell": {"a": 5.76, "c": 8.576}, "sites": [["K", "4d", 0, 0.5, 0.25], ["Na", "2a", 0, 0, 0], ["Mn", "2b", 0, 0, 0.5], ["F", "4e", 0, 0, 0.2573], ["F", "8h", 0.2712, 0.2712, 0]], "relaxed_in": "r²SCAN+U (U = 1.7 eV on Mn)", "before_relaxation": {"source": "a calculated one from the Materials Project", "space_group": "I4/mmm", "cell": {"a": 5.88, "c": 8.729}, "sites": [["K", "4d", 0, 0.5, 0.25], ["Na", "2a", 0, 0, 0], ["Mn", "2b", 0, 0, 0.5], ["F", "4e", 0, 0, 0.2584], ["F", "8h", 0.2709, 0.2709, 0]]}}, "notes_on_the_results": {"notes": ["The lowest orders that were compared lie within 1 meV per magnetic atom of each other, so in this method the crystal would order only below about 10 K, if at all, unless other pairs of spins couple more strongly.", "Through its 6 F, Na shares corners with 6 Mn. Through its 6 F, Mn shares corners with 6 Na. That count leaves out K.", "No other structure of this formula was found to lie lower.", "The relaxed crystal is itself among the listed phases, one from the Materials Project, and the Materials Project or the COD lists a sample in its space group.", "The magnetic order is undecided, since the lowest states are too close to rank with confidence.", "The gap depends on the order: in r²SCAN+U and on the same k-points, another state, with opposed spins and no net moment, has a gap that is 0.17 eV wider.", "Occupations of the d shells' natural orbitals, out of 1 for each spin, with U = 1.7 eV on Mn: Mn, majority 1.00 × 2, 0.99 × 2, 0.34 and minority 0.21, 0.14, 0.08, 0.06 × 2.", "The electrons with a U may settle in several states, and this is the lowest that a search found in this cell.", "The band gap is indirect, from Γ to the zone-boundary point k = (0.5, 0.5, 0.5). Both edges of the gap belong to the majority spin. The least direct gap within one spin lies at the zone-boundary point k = (0.5, 0.5, 0.5). Here k is in the reciprocal axes of the conventional cell."]}, "run_times": {"relaxation_and_ground_state": ["r²SCAN+U single point, 9 runs (spin-polarised): from 5 s (10 atoms, 75 k-points, light settings) to 13 s (20 atoms, 32 k-points, light settings) on 4 vCPUs (AMD EPYC), summing to 74 s.", "r²SCAN+U single point (20 atoms, 216 k-points, spin-polarised): 16 s on 16 vCPUs (AMD EPYC).", "r²SCAN+U search for the lowest filling of the orbitals, 2 runs (10 atoms, 16 k-points, spin-polarised, light settings): 4 to 6 s each on 4 vCPUs (AMD EPYC).", "r²SCAN+U relaxation (10 atoms, 75 k-points, spin-polarised, 9 steps): 20 s on 4 vCPUs (AMD EPYC).", "r²SCAN+U relaxation, 2 runs (10 atoms, spin-polarised, 2 steps): 10 s (7×7×7 k-mesh) and 10 s (432 k-points) on 16 vCPUs (AMD EPYC).", "r²SCAN+U single point with band energies (10 atoms, 432 k-points, bands at 60 k-points, spin-polarised): 12 s on 16 vCPUs (AMD EPYC).", "r²SCAN+U single point with band energies, 2 runs (10 atoms, 432 k-points, spin-polarised): 13 s (bands at 17 k-points) and 13 s (bands at 10 k-points) on 4 vCPUs (AMD EPYC).", "Together these used 21 vCPU-minutes."]}}